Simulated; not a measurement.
{"formula": "Ca7Sn3N2", "space_group": "Cmmm", "property": "electric field gradients and quadrupole couplings", "method": {"name": "r²SCAN", "program": "dft", "known_error": "In our tests on 74 crystals, 83 quadrupole couplings of various elements lay typically 10% from the measured ones, and within 25% four times in five, though small ones can be far off."}, "notes": ["The gradients are for atoms at rest. Vzz is the tensor's principal value of largest size. A coupling is the size of eQVzz/h, for the isotope's tabulated quadrupole moment Q (Stone, IAEA, INDC(NDS)-0833, 2021). A site's number counts its element's sites in the structure's order.", "Spin–orbit coupling is left out, which can move the gradients at and beside Sn. In our tests it moved some heavy elements' by next to nothing, and Bi's in Bi₂Se₃ by over half."], "structure": {"cell": {"a": 4.848, "b": 24.102, "c": 4.939}, "sites": [["Ca", "2a", 0, 0, 0], ["Ca", "4i", 0, 0.1976, 0], ["Ca", "4i", 0, 0.4026, 0], ["Ca", "4j", 0, 0.0945, 0.5], ["Sn", "2c", 0.5, 0, 0.5], ["Sn", "4j", 0, 0.2911, 0.5], ["N", "4i", 0, 0.1035, 0]], "relaxed_in": "r²SCAN", "starting_structure": "a calculated one from the Alexandria database"}, "values": {"sites": {"Ca1": {"Vzz_1e21_V_per_m2": -6.27, "asymmetry": 0.01, "isotope": "43Ca", "quadrupole_coupling_size_MHz": 6.18, "highest_NQR_line_MHz": 1.32}, "Ca2": {"Vzz_1e21_V_per_m2": -5.38, "asymmetry": 0.15, "isotope": "43Ca", "quadrupole_coupling_size_MHz": 5.31, "highest_NQR_line_MHz": 1.14}, "Ca3": {"Vzz_1e21_V_per_m2": -8.57, "asymmetry": 0.01, "isotope": "43Ca", "quadrupole_coupling_size_MHz": 8.46, "highest_NQR_line_MHz": 1.81}, "Ca4": {"Vzz_1e21_V_per_m2": -7.57, "asymmetry": 0.14, "isotope": "43Ca", "quadrupole_coupling_size_MHz": 7.46, "highest_NQR_line_MHz": 1.6}, "Sn1": {"Vzz_1e21_V_per_m2": 3.79, "asymmetry": 0.56}, "Sn2": {"Vzz_1e21_V_per_m2": -25.9, "asymmetry": 0.42}, "N": {"Vzz_1e21_V_per_m2": 0.99, "asymmetry": 0.66, "Vzz_axis": "along c (towards a neighbouring Ca)", "isotope": "14N", "quadrupole_coupling_size_MHz": 0.49, "highest_NQR_line_MHz": 0.449}}}, "ground_state": {"method": "r²SCAN", "program": "dft", "energy_above_hull_meV_per_atom": 0, "magnetic_order": "none"}, "notes_on_the_results": {"notes": ["By Löwdin's projections, N's p orbital along the axis of Vzz holds 1.43 electrons, and the two across it 1.46 each on average. These counts move charge from anions to cations, so they compare only between sites with like neighbours, and to about 0.03 electron. In our tests an imbalance of under 0.2 electron followed the gradient poorly.", "At Ca1, Ca2, Ca3, Ca4, Sn1 and Sn2, a coarser mesh of k-points may change the gradient by up to a quarter, or by 0.04 × 10²¹ V/m² where it is small."]}, "run_times": {"this_property": ["r²SCAN single point with electric field gradients (12 atoms, 640 k-points): 16 s on 16 vCPUs (AMD EPYC).", "r²SCAN single point with electric field gradients (12 atoms, 280 k-points): 30 s on 4 vCPUs (AMD EPYC).", "r²SCAN single point (12 atoms, 280 k-points): 45 s on 4 vCPUs (AMD EPYC).", "Together these used 9.3 vCPU-minutes."]}}